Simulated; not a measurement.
{"material": "amorphous SiO₂/largely crystalline HfO₂ with an oxide layer of 75% Pr and 25% Zr", "family": "dipole layers between amorphous silica and largely crystalline hafnia", "design": {"dopant": "Zr", "codopant": "Pr", "share": 75}, "added_cations_1e14_per_cm2": {"Pr": 5.44, "Zr": 1.81}, "method": "Learned potentials made this structure. NEP89 quenched the two films, and PET-MAD relaxed them, and then, with every mass set to 25 u, melted the middle of the stack at 5000 K, held it at 3200 K for 4.5 ps, cooled it to 1400 K in 9 ps and then to 100 K, and relaxed it. r²SCAN in our DFT code at 500 eV (PAW, Γ point, dipole correction) then relaxed it for up to 12 steps, towards 0.12 eV/Å. Atoms tagged 0 stayed where the potentials put them, and those tagged 2 moved as one body. The undoped stacks' and crystalline oxides' values were calculated beforehand in our DFT code, with the same PAW files. A threshold shift is the vacuum step of a blank, which is the same stack with a layer of HfO₂, less this stack's. The learned potential is poor for open 4f shells, so it melted La in place of Pr, and only the DFT relaxation tells the two apart. There Pr is trivalent, with its 4f electrons held in the core, so their levels are left out of the gap.", "check_against_measurements": "This method missed its check: for six elements, differences between mean shifts were 0.32 V off, where 0.25 was allowed and predicting no change gives 0.44. That supports a large change's direction, and not its size. The other quantities are unchecked. No measured shift was compared for Pr. No measured shift was compared for Zr.", "limits": "There is no silicon channel, gate metal or fixed charge, and the layer was put at the interface by hand. The potentials have no explicit long-range electrostatics. PET-MAD's energies favour large dipoles more than r²SCAN's do, so it probably exaggerates differences between layers. The slab's free faces can set its gap. The melt's height is fixed by an assumed volume for each oxide, which the added thickness mostly repeats.", "note": "This is one small glass. Its step scatters from glass to glass by 0.6 to 1.2 V, depending on the layer, so only the mean of many is a prediction. A state's shares are as our DFT code divides it among the atoms, and another division would give other shares.", "caution": "Some of these results are doubtful; see the notes after them.", "zero_of_the_shifts": "The blank only adds HfO₂ to HfO₂, which should shift nothing, yet its vacuum step lies 0.26 ± 0.05 V from that of the stack with no layer, for an unknown cause. So the zero of these shifts is unsure by about that much, and those from the blank were mostly more negative than the measured ones.", "threshold_shift_of_all_cells_V": {"mean": -0.411, "standard_error": 0.062, "cells": 128, "mean_from_the_stack_with_no_layer": -0.146}, "r2SCAN": {"vacuum_step_hafnia_less_silica_eV": -1.147, "slab_gap_eV": 3.736, "highest_filled_state_shares": {"O": 0.95, "Si": 0.0, "Hf": 0.03, "Pr": 0.02, "Zr": 0.0}, "lowest_empty_state_shares": {"O": 0.41, "Si": 0.0, "Hf": 0.58, "Pr": 0.01, "Zr": 0.0}, "threshold_shift_V": -0.281, "largest_force_left_eV_per_angstrom": 0.118, "dopants": {"Pr": {"effective_coordination_number": 5.6, "oxygen_bond_angstrom": 2.432, "share_of_its_oxygens_on_Si": 0.26, "share_of_its_oxygens_on_Hf": 0.77}, "Zr": {"effective_coordination_number": 5.11, "oxygen_bond_angstrom": 2.076, "share_of_its_oxygens_on_Si": 0.1, "share_of_its_oxygens_on_Hf": 0.9}}, "Si_O_Si_bridges": 41, "oxygens_on_one_Si": 14, "O_O_bonds": 0}, "structure_from_the_learned_potentials": {"cell_angstrom": [10.5, 10.5, 30.0], "elements": "O Si Si Si O O O Si O O O Si Si O Si O Si Si Si O Si O O Si O O O Si Si O O O O O Si O O Si O O Si O O O O Si O O Si O O O O Si O Si O O O Si Si O O Si O O O O O O O O O O O O O O O Hf O O O Hf O O O Hf O O Hf O Hf O O O O Hf O O O Hf O O Hf O O Hf Hf Hf O O O Hf O Hf O O O O O Hf Hf Hf Hf O O O Hf Hf O O Hf O O O Hf Hf Hf O Hf O O O Pr O O O O O O Pr Pr O Zr O O Pr Pr O Zr O O Pr O", "tags": "001111000001101110010001101001100011101001111100110101001111100011011110122121111112121212212111211222211221211221212212121221111222122211212221111111111111111111111", "positions_angstrom": [[3.377, 3.662, 6.174], [4.443, 4.417, 7.158], [7.455, 6.962, 9.058], [5.293, 2.35, 11.761], [8.824, 4.429, 14.04], [9.804, 8.169, 12.123], [4.053, 10.207, 8.623], [3.452, 9.07, 7.62], [10.32, 10.194, 5.988], [0.429, 7.787, 7.271], [9.6, 4.135, 7.486], [3.566, 8.979, 12.294], [4.891, 10.407, 9.977], [0.727, 4.237, 5.531], [4.799, 3.005, 14.602], [4.576, 1.267, 10.762], [0.819, 7.958, 11.563], [1.226, 7.245, 8.62], [0.24, 4.218, 8.604], [3.043, 5.412, 19.024], [5.361, 7.169, 7.103], [0.87, 9.965, 8.443], [9.397, 2.346, 5.497], [8.199, 7.726, 11.818], [0.744, 1.284, 10.308], [4.699, 8.564, 6.716], [7.844, 4.355, 16.515], [9.644, 3.925, 5.899], [10.428, 0.563, 9.118], [1.333, 6.563, 12.25], [9.054, 0.141, 9.862], [4.219, 6.012, 7.036], [7.773, 5.666, 8.13], [6.551, 6.678, 6.111], [0.89, 2.772, 11.004], [5.082, 3.764, 11.004], [10.369, 3.705, 10.074], [0.819, 9.331, 6.943], [3.79, 3.704, 15.666], [2.749, 7.837, 8.458], [1.814, 3.294, 6.377], [8.203, 8.41, 8.809], [7.384, 10.23, 14.256], [3.91, 9.946, 13.505], [2.928, 5.198, 13.664], [2.953, 6.109, 12.368], [6.019, 4.172, 6.766], [0.948, 5.666, 8.716], [7.783, 9.66, 9.771], [6.425, 10.41, 9.416], [9.992, 1.498, 7.865], [1.956, 9.058, 11.89], [1.41, 1.772, 5.967], [3.708, 4.155, 10.256], [2.364, 9.515, 6.492], [7.235, 5.285, 6.621], [3.823, 7.432, 12.763], [2.415, 3.278, 10.719], [0.599, 7.817, 9.987], [8.046, 8.063, 17.698], [7.709, 3.808, 15.01], [4.112, 3.984, 8.683], [5.928, 7.349, 8.63], [10.37, 1.303, 6.283], [7.849, 6.649, 10.628], [0.333, 2.763, 12.501], [1.483, 3.366, 7.975], [7.772, 7.423, 13.31], [4.505, 9.208, 10.995], [6.116, 4.011, 14.559], [3.364, 5.646, 10.856], [8.346, 4.826, 5.504], [0.749, 0.06, 17.709], [3.382, 5.202, 22.686], [10.381, 10.451, 22.682], [3.234, 9.156, 19.634], [6.881, 7.73, 22.495], [4.867, 5.837, 20.797], [10.32, 7.493, 15.224], [3.42, 7.146, 19.982], [10.015, 10.343, 14.291], [10.29, 5.365, 18.994], [4.674, 2.942, 19.575], [10.382, 3.728, 24.071], [7.395, 9.301, 18.629], [8.63, 2.434, 24.442], [6.813, 1.992, 12.035], [1.631, 1.065, 22.965], [0.389, 9.531, 19.985], [5.131, 7.687, 24.451], [3.382, 3.727, 24.068], [3.692, 0.636, 18.018], [5.133, 1.064, 22.965], [1.916, 6.126, 16.205], [1.632, 6.583, 20.918], [8.425, 0.28, 20.63], [3.38, 2.476, 22.482], [5.938, 5.771, 19.017], [6.262, 1.799, 17.675], [1.635, 4.875, 24.502], [3.381, 10.449, 22.679], [8.631, 6.32, 22.982], [1.631, 2.434, 24.436], [1.824, 1.394, 20.761], [8.925, 4.12, 18.128], [8.632, 10.131, 24.499], [10.382, 5.204, 22.69], [8.759, 8.75, 14.526], [10.38, 8.984, 24.078], [9.395, 0.056, 18.782], [7.397, 4.381, 19.44], [5.132, 2.433, 24.437], [10.374, 2.48, 22.484], [3.717, 10.415, 15.41], [5.132, 4.874, 24.501], [0.018, 7.562, 20.054], [10.372, 7.731, 22.496], [8.629, 7.688, 24.457], [9.633, 8.32, 18.047], [6.88, 2.478, 22.483], [5.674, 0.063, 20.252], [8.631, 1.067, 22.968], [5.015, 9.478, 18.569], [5.134, 6.316, 22.979], [6.883, 3.726, 24.07], [5.162, 4.709, 17.528], [1.48, 7.361, 18.491], [9.215, 2.186, 18.684], [2.07, 0.209, 19.257], [3.382, 8.983, 24.074], [6.884, 5.203, 22.687], [1.633, 10.13, 24.496], [6.948, 0.596, 16.04], [5.13, 10.129, 24.497], [1.629, 7.688, 24.449], [8.633, 4.876, 24.503], [7.129, 9.056, 20.799], [4.352, 2.705, 17.583], [6.882, 8.982, 24.077], [5.117, 1.604, 15.408], [1.632, 6.317, 22.979], [6.882, 10.449, 22.682], [3.379, 7.727, 22.494], [8.592, 7.588, 20.619], [0.191, 1.53, 15.902], [7.584, 9.147, 11.303], [5.418, 9.778, 16.553], [8.738, 0.278, 16.884], [4.557, 7.345, 18.028], [2.758, 8.745, 15.986], [0.072, 4.006, 16.6], [8.751, 1.282, 12.817], [6.849, 2.129, 19.909], [2.29, 1.181, 15.451], [1.062, 8.114, 16.695], [8.003, 2.185, 15.018], [5.613, 8.019, 20.05], [0.433, 5.219, 14.378], [2.78, 3.635, 20.531], [2.311, 3.117, 18.163], [1.455, 5.012, 17.843], [7.73, 8.304, 16.158], [7.518, 6.637, 18.141], [4.262, 6.099, 15.838], [4.393, 2.533, 13.122]]}, "structure_after_r2SCAN": {"cell_angstrom": [10.5, 10.5, 30.0], "elements": "O Si Si Si O O O Si O O O Si Si O Si O Si Si Si O Si O O Si O O O Si Si O O O O O Si O O Si O O Si O O O O Si O O Si O O O O Si O Si O O O Si Si O O Si O O O O O O O O O O O O O O O Hf O O O Hf O O O Hf O O Hf O Hf O O O O Hf O O O Hf O O Hf O O Hf Hf Hf O O O Hf O Hf O O O O O Hf Hf Hf Hf O O O Hf Hf O O Hf O O O Hf Hf Hf O Hf O O O Pr O O O O O O Pr Pr O Zr O O Pr Pr O Zr O O Pr O", "tags": "001111000001101110010001101001100011101001111100110101001111100011011110122121111112121212212111211222211221211221212212121221111222122211212221111111111111111111111", "positions_angstrom": [[3.377, 3.662, 6.174], [4.443, 4.417, 7.158], [7.444, 6.935, 9.062], [5.339, 2.082, 11.772], [8.854, 3.916, 13.921], [9.87, 7.846, 12.19], [4.053, 10.207, 8.623], [3.452, 9.07, 7.62], [10.32, 10.194, 5.988], [0.429, 7.787, 7.271], [9.6, 4.135, 7.486], [3.623, 8.723, 12.315], [4.874, 10.214, 10.004], [0.727, 4.237, 5.531], [4.864, 2.518, 14.625], [4.542, 1.04, 10.812], [0.884, 7.712, 11.605], [1.226, 7.245, 8.62], [0.24, 4.218, 8.604], [3.309, 4.604, 18.837], [5.361, 7.169, 7.103], [0.87, 9.965, 8.443], [9.397, 2.346, 5.497], [8.25, 7.542, 11.831], [0.721, 1.245, 10.34], [4.699, 8.564, 6.716], [8.052, 3.876, 16.467], [9.644, 3.925, 5.899], [10.428, 0.563, 9.118], [1.42, 6.27, 12.173], [9.044, 0.135, 9.843], [4.219, 6.012, 7.036], [7.773, 5.666, 8.13], [6.551, 6.678, 6.111], [0.951, 2.734, 10.997], [5.152, 3.496, 10.997], [10.426, 3.682, 10.085], [0.819, 9.331, 6.943], [3.8, 3.178, 15.652], [2.749, 7.837, 8.458], [1.814, 3.294, 6.377], [8.248, 8.349, 8.835], [7.532, 9.788, 14.183], [4.071, 9.655, 13.513], [3.042, 4.872, 13.586], [3.047, 5.868, 12.357], [6.019, 4.172, 6.766], [0.948, 5.666, 8.716], [7.84, 9.577, 9.826], [6.423, 10.216, 9.507], [9.992, 1.498, 7.865], [1.997, 8.808, 12.013], [1.41, 1.772, 5.967], [3.806, 4.002, 10.267], [2.364, 9.515, 6.492], [7.235, 5.285, 6.621], [3.893, 7.184, 12.781], [2.482, 3.158, 10.682], [0.634, 7.783, 10.021], [8.226, 7.276, 17.538], [7.812, 3.337, 14.977], [4.112, 3.984, 8.683], [5.928, 7.349, 8.63], [10.37, 1.303, 6.283], [7.809, 6.554, 10.609], [0.492, 2.749, 12.528], [1.483, 3.366, 7.975], [7.797, 7.155, 13.284], [4.465, 8.962, 10.944], [6.187, 3.531, 14.622], [3.531, 5.492, 10.853], [8.346, 4.826, 5.504], [0.918, -0.82, 17.537], [3.606, 4.213, 22.511], [10.605, 9.462, 22.508], [3.44, 8.351, 19.53], [7.104, 6.74, 22.321], [5.093, 5.022, 20.663], [10.555, 7.04, 15.051], [3.629, 6.33, 19.858], [10.151, 10.006, 14.151], [10.494, 4.589, 18.874], [4.884, 2.19, 19.496], [10.606, 2.739, 23.897], [7.615, 8.524, 18.511], [8.854, 1.446, 24.268], [6.844, 1.675, 12.044], [1.855, 0.076, 22.791], [0.57, 8.688, 19.83], [5.354, 6.698, 24.277], [3.606, 2.738, 23.894], [3.871, -0.149, 17.908], [5.357, 0.075, 22.791], [2.008, 5.469, 16.093], [1.853, 5.638, 20.755], [8.639, -0.504, 20.49], [3.604, 1.487, 22.308], [6.162, 4.937, 18.898], [6.453, 1.119, 17.635], [1.859, 3.886, 24.328], [3.605, 9.46, 22.505], [8.855, 5.331, 22.808], [1.854, 1.445, 24.262], [2.013, 0.529, 20.598], [9.139, 3.361, 17.999], [8.856, 9.142, 24.325], [10.606, 4.215, 22.516], [8.948, 8.347, 14.516], [10.604, 7.995, 23.904], [9.562, -0.802, 18.627], [7.644, 3.592, 19.352], [5.355, 1.444, 24.263], [10.598, 1.491, 22.31], [3.88, 9.818, 15.468], [5.356, 3.884, 24.327], [0.236, 6.697, 19.922], [10.596, 6.742, 22.322], [8.852, 6.699, 24.283], [9.821, 7.502, 17.892], [7.104, 1.488, 22.308], [5.876, -0.7, 20.167], [8.855, 0.078, 22.794], [5.221, 8.746, 18.481], [5.357, 5.327, 22.805], [7.107, 2.738, 23.896], [5.42, 3.916, 17.403], [1.709, 6.569, 18.386], [9.398, 1.365, 18.431], [2.242, -0.653, 19.108], [3.605, 7.994, 23.9], [7.107, 4.214, 22.513], [1.856, 9.141, 24.322], [7.107, 0.064, 15.978], [5.354, 9.14, 24.323], [1.852, 6.699, 24.275], [8.857, 3.886, 24.329], [7.341, 8.19, 20.667], [4.506, 2.032, 17.516], [7.105, 7.993, 23.903], [5.222, 1.118, 15.423], [1.855, 5.328, 22.805], [7.106, 9.46, 22.508], [3.603, 6.738, 22.32], [8.818, 6.797, 20.458], [0.338, 0.883, 15.936], [7.79, 9.047, 11.364], [5.664, 9.164, 16.478], [8.906, -0.584, 16.663], [4.78, 6.603, 17.917], [2.999, 8.06, 15.916], [0.252, 3.296, 16.453], [8.812, 0.954, 12.829], [7.089, 1.351, 19.821], [2.484, 0.591, 15.547], [1.259, 7.444, 16.597], [8.12, 1.709, 15.039], [5.786, 7.256, 19.969], [0.554, 4.652, 14.207], [2.955, 2.776, 20.405], [2.451, 2.34, 18.093], [1.666, 4.283, 17.704], [7.904, 7.479, 16.003], [7.685, 5.903, 18.094], [4.406, 5.514, 15.801], [4.435, 2.2, 13.129]]}, "notes_on_the_results": {"known_limit": "Where our DFT code holds a lanthanide's 4f shell in the core, it uses pslibrary's PAW files with an added f projector. That projector was set by agreement with VASP, so a repeat in VASP isn't wholly independent. "}, "run_times": ["melt and quench of 2 cells with the learned potential PET-MAD, 64 runs (165 atoms): 2,134 to 5,197 s each on 4 vCPUs (AMD EPYC, Intel Xeon).", "r²SCAN relaxation in our DFT code, 128 runs (165 atoms): 143 to 984 s each on 16 vCPUs (AMD EPYC, Intel Xeon).", "HSE06 single point in our DFT code, 4 runs (165 atoms): 661 to 1,002 s each on 16 vCPUs (AMD EPYC, Intel Xeon)."]}